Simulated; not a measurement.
{"formula": "Sr2Pt3AgAl4", "space_group": "P-4m2", "property": "relaxed structure and formation energy", "method": {"name": "r²SCAN", "program": "our DFT code", "known_error": "On alloys and other crystals with few anions or none in our tests, it missed measured formation enthalpies by 0.05 eV per atom and volumes by 1.5% on average. Its competing phases and elements may have used any of our builds. Put on one zero, their energies agreed within 0.13 meV per atom in nine of ten, but about one magnetic run in fifty ended in another state."}, "notes": ["A learned potential took the relaxation's first steps, and DFT finished it. No distortion of lower symmetry was looked for, except any that an order of spins or orbitals brings, so the crystal may be unstable against one.", "The values with spin–orbit coupling rest on a further run, with no atom moved. All the others leave it out. In our tests on six compounds, our DFT code and VASP differed by 0.01 eV per atom on average in the coupling's effect on the formation energy.", "The hull is built from a list of measured and predicted phases of these elements, in the same method. Most of those were relaxed by a learned potential and then loosely by DFT, which in a few left the potential's cell as it was.", "In our tests the cohesive energies of 22 transition metals missed by 0.4 eV per atom on average, and a compound carries its elements' errors in proportion.", "The states at the Fermi level are averaged over about 0.1 eV.", "A label such as Pt1 counts that element's sites, in the structure's order.", "The formation energy is relative to fcc Sr (ferromagnetic in r²SCAN, unlike the real metal; the moments lower that metal by about 8 meV per Sr atom), fcc Pt, fcc Ag and fcc Al.", "Our list of phases has no other structure of this formula, so none was compared."], "values": {"formation_energy_eV_per_atom": -0.873, "energy_above_hull_meV_per_atom": 42, "cohesive_energy_eV_per_atom": 4.66, "band_gap_eV": 0.0, "states_at_fermi_level_per_eV_per_atom": 0.52, "unenhanced_sommerfeld_coefficient_mJ_per_K2_per_mol_of_atoms": 1.22, "density_g_per_cm3": 8.03, "volume_Å3_per_atom": 20.18, "magnetic_order": "none", "formation_energy_with_spin_orbit_eV_per_atom": -0.859, "band_gap_with_spin_orbit_eV": 0.0, "states_at_fermi_level_with_spin_orbit_per_eV_per_atom": 0.52, "dimensions_of_bonding": 3, "is_polar": false, "nearest_neighbours_Å": {"Pt–Al": 2.52, "Ag–Al": 2.57, "Sr–Pt": 3.37}, "neighbours": {"Sr": "6 Pt (2 at 3.37 and 4 at 3.40 Å), 2 Ag at 3.37 Å and 8 Al at 3.39 Å", "Pt1": "4 Al at 2.57 Å, 4 Ag at 3.15 Å and 4 Sr at 3.37 Å [distorted cuboctahedron]", "Pt2": "5 Al (1 at 2.52 and 4 at 2.57 Å) and 4 Sr at 3.40 Å", "Ag": "4 Al at 2.57 Å, 4 Pt at 3.15 Å and 4 Sr at 3.37 Å [distorted cuboctahedron]", "Al1 and Al2": "4 Pt at 2.57 Å, 4 Al at 3.15 Å and 4 Sr at 3.39 Å", "Al3": "3 Pt (1 at 2.52 and 2 at 2.57 Å), 2 Ag at 2.57 Å and 4 Sr at 3.39 Å"}, "lowest_mixture_of_other_formulas": [{"formula": "Sr4Pt9Al13", "space_group": "P-6m2", "share_of_atoms": 0.52, "formation_energy_eV_per_atom": -1.025, "structure_is_by_analogy": true}, {"formula": "SrPt2Al2", "space_group": "I4/mmm", "share_of_atoms": 0.25, "formation_energy_eV_per_atom": -1.071, "structure_is_from": "OQMD"}, {"formula": "SrAg2", "space_group": "Imma", "share_of_atoms": 0.15, "formation_energy_eV_per_atom": -0.287, "structure_is_from": "the Materials Project"}, {"formula": "SrPtAl2", "space_group": "Cmcm", "share_of_atoms": 0.08, "formation_energy_eV_per_atom": -0.888, "structure_is_by_analogy": true}], "energy_above_that_mixture_meV_per_atom": 42}, "structure": {"cell": {"a": 4.454, "c": 10.17}, "sites": [["Sr", "2g", 0, 0.5, 0.2483], ["Pt", "1a", 0, 0, 0], ["Pt", "2g", 0, 0.5, 0.6258], ["Ag", "1b", 0.5, 0.5, 0], ["Al", "1c", 0.5, 0.5, 0.5], ["Al", "1d", 0, 0, 0.5], ["Al", "2g", 0, 0.5, 0.8737]], "relaxed_in": "r²SCAN", "before_relaxation": {"source": "a calculated one from the Alexandria database", "space_group": "P-4m2", "cell": {"a": 4.5, "c": 10.153}, "sites": [["Sr", "2g", 0, 0.5, 0.248], ["Pt", "1a", 0, 0, 0], ["Pt", "2g", 0, 0.5, 0.6245], ["Ag", "1b", 0.5, 0.5, 0], ["Al", "1c", 0.5, 0.5, 0.5], ["Al", "1d", 0, 0, 0.5], ["Al", "2g", 0, 0.5, 0.8737]]}}, "notes_on_the_results": {"notes": ["No lower state came from starting with parallel or opposed spins."]}, "run_times": {"relaxation_and_ground_state": ["The learned potential PET-MAD, first guess at the structure, which DFT may not use (10 atoms): 15 s on 4 vCPUs (AMD EPYC).", "Our DFT code, r²SCAN single point, 9 runs (10 atoms): from 13 s (192 k-points, light settings) to 40 s (192 k-points, spin-polarised, light settings) on 4 vCPUs (AMD EPYC), summing to 3.8 min.", "Our DFT code, r²SCAN single point, 3 runs (20 atoms, spin-polarised, light settings): from 18 s (98 k-points) to 23 s (96 k-points) on 16 vCPUs (AMD EPYC), summing to 62 s.", "Our DFT code, r²SCAN relaxation, 2 runs (10 atoms): 12 s (196 k-points, 6 steps) and 15 s (432 k-points, 5 steps) on 16 vCPUs (AMD EPYC).", "Our DFT code, r²SCAN single point with band energies (10 atoms, 256 k-points, bands at 115 k-points): 15 s on 16 vCPUs (AMD EPYC).", "Our DFT code, r²SCAN single point with density of states (10 atoms, 147 k-points, 1,176-point k-mesh for the density of states): 12 s on 16 vCPUs (AMD EPYC).", "Our DFT code, r²SCAN+SOC single point with density of states (10 atoms, 147 k-points, 1,176-point k-mesh for the density of states): 42 s on 16 vCPUs (AMD EPYC).", "Together these used 58 vCPU-minutes."]}}